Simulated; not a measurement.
{"formula": "ZrGa2", "space_group": "Imma", "property": "optical response and colour of a metal", "method": {"name": "r²SCAN", "program": "dft", "known_error": "In our tests on 21 metals, its reflectance near 633 nm missed the measured one by 4 percentage points in the median, but by 19 to 28 in copper, TiN and AuAl₂, and in an earlier test by 38 in VN."}, "notes": ["The spectrum is that of independent particles, without local fields or spin–orbit coupling. The free electrons' damping isn't calculated, but taken as 0.1 eV. The transitions between bands are smeared by 0.1 eV, and their lifetimes, which would smooth peaks and dips, are left out.", "A reflectance is a flat surface's at normal incidence, and the colour is that of its mirror reflection in daylight. They and ε are means over polarisations. The film is free-standing and has that mean ε, and the sunlight is AM1.5G. The sphere is far smaller than the wavelength, and a value for a range is a mean over photon energy.", "The lowest plasmon is taken as the first energy at which ε₁ rises through zero with an ε₂ under 2, or under 5 if that zero is sharp. The strongest peak of energy loss can lie far higher. Over 8 eV ε₁ often grazes zero, so the plasmon can be many eV wide, and another zero could have counted. Its energy hasn't been tested against measurement."], "structure": {"cell": {"a": 4, "b": 6.605, "c": 7.911}, "sites": [["Zr", "4e", 0, 0.25, 0.0723], ["Ga", "8h", 0, 0.0506, 0.6544]], "relaxed_in": "r²SCAN", "starting_structure": "a calculated one from the Alexandria database"}, "values": {"unscreened_plasma_energy_of_free_electrons_eV": 2.78, "least_unscreened_plasma_energy_over_polarisations_eV": 2.61, "polarisation_of_plasmon_and_onset": "none, as they are those of the mean ε", "lowest_plasmon_eV": 15.5, "interband_onset_eV": null, "reflectance_percent": {"450 nm": 54, "550 nm": 52, "633 nm": 54, "650 nm": 53}, "permittivity_at_633_nm": {"ε1": 5.7, "ε2": 24}, "interband_ε2": {"0.5 eV": 60, "0.75 eV": 45, "1 eV": 36, "1.25 eV": 31, "1.5 eV": 31, "2 eV": 24, "3 eV": 19, "5 eV": 14}, "colour_CIELAB": {"L*": 78, "a*": 2, "b*": -1, "C*": 2}, "sunlight_absorbed_by_an_opaque_piece_percent": 44, "daylight_through_a_10_nm_film_percent": 20, "width_of_hyperbolic_range_eV": 0.0, "absorption_of_a_small_sphere_in_water_um2_per_um3": {"400 to 700 nm": 11, "700 to 1350 nm": 4.2}, "mean_interband_ε2_from_800_to_2500_nm": 39}, "ground_state": {"method": "r²SCAN", "program": "dft", "energy_above_hull_meV_per_atom": 0, "magnetic_order": "none"}, "notes_on_the_results": {"notes": ["The free electrons' plasma energy is 2.78 eV (2.6 along a, 2.9 along b and 2.9 along c). The mean ε₁ first rises through zero at 0.33 eV, but with an ε₂ of 83 that is too damped to count as a plasmon. The lowest zero that is sharp, or has little loss, is the plasmon at 15.50 eV.", "The mean ε₂ of the transitions between bands is already over 1 at 0.3 eV, the lowest energy that is looked at, so no onset is given. A clear window, in which it stays under 1 just above the plasmon, is looked for only where the plasmon lies under 5 eV.", "At 633 nm, depending on the polarisation, it reflects 49% along a, 52% along b and 59% along c, a contrast of 10 points.", "The absorption of a small sphere of it in water has no strong, clear peak between 0.5 and 5 eV, but rises to 39 μm² per μm³ by 5 eV. The sphere's plasmon needs ε₁ near −3.5 and a small ε₂.", "From 2.17 eV to 3.41 eV, ε₁ is negative for one polarisation and positive for another, and that is the widest of several such stretches. But to count as hyperbolic it has to be larger in size than ε₂ in both, and no such range is 0.05 eV wide. Within that stretch it comes nearest at 2.92 eV, where ε is 6.5 + 22i along a, 2.4 + 21i along b and −4.5 + 17i along c."]}, "run_times": {"this_property": ["r²SCAN single point with independent-particle optics (6 atoms, 576 k-points, 288-point k-mesh for the optics, 81 bands, k·p interpolation between the k-points): 46 s on 4 vCPUs (AMD EPYC)."]}}